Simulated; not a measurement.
{"material": "amorphous SiO₂/largely crystalline HfO₂ with an oxide layer of 50% C and 50% Sr", "family": "dipole layers between amorphous silica and largely crystalline hafnia", "design": {"dopant": "C", "codopant": "Sr", "share": 50}, "added_cations_1e14_per_cm2": {"C": 3.63, "Sr": 3.63}, "method": "Learned potentials made this structure. NEP89 quenched the two films, and PET-MAD relaxed them, and then, with every mass set to 25 u, melted the middle of the stack at 5000 K, held it at 3200 K for 4.5 ps, cooled it to 1400 K in 9 ps and then to 100 K, and relaxed it. r²SCAN at 500 eV (PAW, Γ point, dipole correction) then relaxed it for up to 12 steps, towards 0.12 eV/Å. Atoms tagged 0 stayed where the potentials put them, and those tagged 2 moved as one body. The undoped stacks' and crystalline oxides' values were calculated beforehand in the DFT code, with the same PAW files. A threshold shift is the vacuum step of a blank, which is the same stack with a layer of HfO₂, less this stack's. In trials with C alone, no chain of bonds joined the silica to the hafnia in 12 of 16 cells. The shift of such a cell is that of two separate faces with the oxide between them, and not of a bonded gate stack. About half of the carbon was free CO₂.", "check_against_measurements": "This method missed its check: for six elements, differences between mean shifts were 0.32 V off, where 0.25 was allowed and predicting no change gives 0.44. That supports a large change's direction, and not its size. The other quantities are unchecked. No measured shift was compared for C. Measured with Sr alone, in other stacks: the most negative of five caps of unknown dose (Kirsch et al., Applied Physics Letters, 2008), whose shifts were 0.25 to 0.6 V in size (Sivasubramani et al., VLSI Symposium 2007).", "limits": "There is no silicon channel, gate metal or fixed charge, and the layer was put at the interface by hand. The potentials have no explicit long-range electrostatics. PET-MAD's energies favour large dipoles more than r²SCAN's do, so it probably exaggerates differences between layers. The slab's free faces can set its gap. The melt's height is fixed by an assumed volume for each oxide, which the added thickness mostly repeats.", "note": "This is one small glass. Its step scatters from glass to glass by 0.6 to 1.2 V, depending on the layer, so only the mean of many is a prediction. A state's shares are as the DFT code divides it among the atoms, and another division would give other shares.", "zero_of_the_shifts": "The blank only adds HfO₂ to HfO₂, which should shift nothing, yet its vacuum step lies 0.26 ± 0.05 V from that of the stack with no layer, for an unknown cause. So the zero of these shifts is unsure by about that much, and those from the blank were mostly more negative than the measured ones.", "threshold_shift_of_all_cells_V": {"mean": -0.908, "standard_error": 0.102, "cells": 125, "mean_from_the_stack_with_no_layer": -0.639}, "r2SCAN": {"vacuum_step_hafnia_less_silica_eV": -0.122, "slab_gap_eV": 3.977, "highest_filled_state_shares": {"O": 0.94, "Si": 0.0, "Hf": 0.04, "C": 0.0, "Sr": 0.02}, "lowest_empty_state_shares": {"O": 0.49, "Si": 0.04, "Hf": 0.0, "C": 0.45, "Sr": 0.02}, "threshold_shift_V": -1.801, "largest_force_left_eV_per_angstrom": 1.201, "dopants": {"C": {"effective_coordination_number": 2.83, "oxygen_bond_angstrom": 1.285, "share_of_its_oxygens_on_Si": 0.25, "share_of_its_oxygens_on_Hf": 0.33}, "Sr": {"effective_coordination_number": 5.25, "oxygen_bond_angstrom": 2.514, "share_of_its_oxygens_on_Si": 0.35, "share_of_its_oxygens_on_Hf": 0.35}}, "Si_O_Si_bridges": 45, "oxygens_on_one_Si": 6, "O_O_bonds": 0}, "structure_from_the_learned_potentials": {"cell_angstrom": [10.5, 10.5, 30.0], "elements": "O O O O O Si O Si O O O O Si O Si O Si O Si O O O O Si O Si Si Si O Si O O O Si O Si Si O Si Si O O Si O O Si O Si O O O O O O O Si Si O O O O Si O O O O O O Si O O Si O O O O Hf O Hf Hf Hf Hf O O O O O O O Hf O O O O O O Hf O Hf Hf O O O O O O Hf O O O O Hf O Hf O O O Hf O Hf O O O O Hf O O O O O Hf Hf Hf O O Hf Hf O O Hf O Hf Hf Hf O C C O Sr Sr O O O Sr O Sr C O O C O O O O", "tags": "11101000101010011001111111101001000111111101001000110011101000000100001011211122222121222121112122121111212211212121222222112212221211111211211211111111111111111111", "positions_angstrom": [[3.995, 1.581, 10.726], [2.483, 7.538, 9.864], [5.551, 6.608, 11.394], [7.817, 4.798, 8.154], [10.28, 3.795, 12.443], [1.522, 1.25, 6.403], [5.402, 3.393, 7.897], [4.64, 0.647, 6.534], [9.385, 9.253, 13.546], [2.52, 8.545, 5.583], [4.202, 4.673, 9.956], [1.077, 5.396, 6.884], [4.491, 0.457, 9.646], [9.558, 6.74, 8.115], [8.636, 4.002, 6.997], [9.491, 0.927, 9.423], [1.934, 6.828, 11.196], [3.071, 0.876, 6.289], [10.462, 2.067, 8.756], [3.062, 7.97, 14.262], [1.505, 8.058, 12.175], [7.558, 6.711, 9.913], [5.487, 1.083, 12.743], [0.047, 4.261, 10.966], [10.448, 0.539, 11.916], [2.407, 8.988, 13.171], [6.46, 0.192, 11.822], [1.106, 8.886, 6.3], [8.097, 7.11, 12.443], [4.436, 5.568, 5.902], [0.708, 10.421, 5.84], [0.526, 3.021, 9.968], [4.964, 9.688, 5.9], [10.241, 6.297, 6.695], [1.336, 2.779, 5.797], [8.344, 8.701, 12.447], [4.43, 5.442, 11.349], [7.867, 1.054, 11.563], [3.86, 1.137, 12.338], [9.213, 0.326, 10.88], [3.134, 6.081, 11.983], [9.216, 4.879, 10.235], [2.011, 4.146, 6.43], [3.412, 10.012, 12.425], [1.316, 8.785, 7.927], [4.153, 4.334, 8.381], [3.012, 2.033, 13.281], [5.995, 3.208, 6.372], [0.04, 7.7, 5.917], [4.352, 5.691, 7.522], [0.959, 5.631, 10.826], [8.847, 9.236, 10.964], [7.597, 3.036, 6.267], [9.241, 5.176, 6.028], [3.112, 10.102, 9.57], [10.434, 0.016, 13.474], [7.14, 6.322, 11.414], [9.753, 3.099, 7.738], [6.886, 9.386, 12.684], [5.626, 4.54, 5.508], [3.855, 8.33, 7.822], [4.02, 8.399, 6.192], [4.667, 7.1, 5.456], [5.421, 1.825, 5.768], [1.115, 1.322, 7.948], [5.778, 10.277, 10.409], [2.792, 3.655, 7.783], [5.012, 0.698, 8.118], [2.661, 8.774, 8.844], [3.067, 4.83, 5.388], [4.943, 4.341, 12.489], [8.626, 5.834, 9.083], [5.743, 0.358, 21.005], [5.726, 3.095, 20.841], [2.245, 2.051, 24.611], [9.063, 8.328, 20.299], [3.987, 9.448, 20.429], [5.902, 8.334, 20.486], [7.495, 8.449, 24.184], [2.243, 5.862, 23.089], [0.495, 8.45, 24.187], [0.495, 3.198, 24.186], [7.495, 6.976, 22.796], [7.374, 7.757, 15.622], [0.494, 9.7, 22.602], [9.204, 0.361, 20.928], [0.495, 1.727, 22.796], [5.746, 7.304, 24.61], [0.495, 4.45, 22.604], [5.634, 6.765, 19.231], [9.243, 9.743, 24.557], [3.982, 5.528, 18.935], [2.266, 5.605, 20.932], [6.463, 4.003, 14.058], [9.244, 2.051, 24.61], [0.338, 0.2, 18.952], [3.995, 8.448, 24.187], [7.494, 1.726, 22.796], [5.734, 1.663, 19.418], [5.744, 5.862, 23.088], [7.508, 5.726, 19.07], [0.522, 2.727, 18.932], [4.066, 2.76, 18.883], [6.706, 7.822, 17.732], [2.244, 7.302, 24.612], [9.302, 5.604, 20.932], [5.744, 0.613, 23.086], [9.244, 7.302, 24.612], [4.085, 8.938, 15.985], [7.325, 0.268, 18.907], [3.992, 4.448, 22.605], [0.49, 9.431, 20.445], [7.494, 9.699, 22.6], [2.283, 6.85, 19.305], [3.993, 9.698, 22.603], [2.283, 3.054, 20.671], [2.242, 9.744, 24.56], [2.244, 0.613, 23.087], [0.495, 6.977, 22.797], [9.245, 0.614, 23.085], [5.744, 2.053, 24.611], [5.744, 4.494, 24.562], [4.186, 0.26, 18.942], [9.252, 3.098, 20.678], [7.494, 3.198, 24.187], [3.995, 1.726, 22.797], [0.603, 8.018, 18.851], [3.994, 6.975, 22.8], [7.492, 4.449, 22.603], [2.242, 4.493, 24.563], [7.504, 4.234, 20.482], [9.245, 5.863, 23.087], [7.496, 9.603, 20.516], [0.577, 5.5, 18.945], [7.422, 2.804, 18.986], [2.309, 1.547, 18.98], [3.967, 4.156, 20.464], [9.244, 4.492, 24.56], [2.246, 0.286, 20.788], [9.266, 1.679, 19.176], [5.745, 9.744, 24.559], [0.555, 4.114, 20.467], [9.421, 6.684, 19.158], [3.995, 3.198, 24.188], [2.228, 7.748, 16.343], [8.479, 0.998, 16.381], [6.165, 4.372, 12.945], [10.172, 1.233, 14.443], [1.721, 2.336, 15.133], [6.185, 9.882, 16.312], [8.673, 10.236, 16.47], [2.11, 1.142, 17.084], [9.237, 1.802, 17.068], [0.567, 9.606, 16.785], [7.134, 4.754, 12.064], [8.515, 2.747, 13.578], [7.65, 7.572, 16.807], [2.23, 8.281, 20.748], [1.35, 9.903, 14.019], [3.133, 8.23, 15.623], [7.521, 1.457, 15.668], [5.708, 5.616, 20.934], [3.954, 8.004, 18.948], [8.832, 7.26, 17.239]]}, "structure_after_r2SCAN": {"cell_angstrom": [10.5, 10.5, 30.0], "elements": "O O O O O Si O Si O O O O Si O Si O Si O Si O O O O Si O Si Si Si O Si O O O Si O Si Si O Si Si O O Si O O Si O Si O O O O O O O Si Si O O O O Si O O O O O O Si O O Si O O O O Hf O Hf Hf Hf Hf O O O O O O O Hf O O O O O O Hf O Hf Hf O O O O O O Hf O O O O Hf O Hf O O O Hf O Hf O O O O Hf O O O O O Hf Hf Hf O O Hf Hf O O Hf O Hf Hf Hf O C C O Sr Sr O O O Sr O Sr C O O C O O O O", "tags": "11101000101010011001111111101001000111111101001000110011101000000100001011211122222121222121112122121111212211212121222222112212221211111211211211111111111111111111", "positions_angstrom": [[3.899, 1.71, 10.567], [2.576, 7.528, 9.851], [5.474, 6.687, 11.307], [7.817, 4.798, 8.154], [10.476, 3.958, 12.454], [1.522, 1.25, 6.403], [5.402, 3.393, 7.897], [4.64, 0.647, 6.534], [9.311, 9.552, 13.519], [2.52, 8.545, 5.583], [4.196, 4.68, 9.951], [1.077, 5.396, 6.884], [4.441, 0.505, 9.619], [9.558, 6.74, 8.115], [8.636, 4.002, 6.997], [9.412, 0.969, 9.349], [1.948, 6.858, 11.164], [3.071, 0.876, 6.289], [10.462, 2.067, 8.756], [3.024, 8.135, 14.211], [1.548, 8.125, 12.094], [7.612, 6.743, 9.944], [5.363, 1.399, 12.63], [0.099, 4.315, 10.92], [10.392, 0.661, 11.752], [2.403, 9.138, 13.055], [6.374, 0.445, 11.816], [1.106, 8.886, 6.3], [7.894, 7.363, 12.509], [4.436, 5.568, 5.902], [0.708, 10.421, 5.84], [0.531, 3.028, 9.964], [4.964, 9.688, 5.9], [10.241, 6.297, 6.695], [1.336, 2.779, 5.797], [8.171, 8.952, 12.565], [4.403, 5.475, 11.33], [7.794, 1.272, 11.495], [3.748, 1.337, 12.196], [9.085, 0.433, 10.825], [3.076, 6.034, 11.99], [9.224, 4.856, 10.221], [2.011, 4.146, 6.43], [3.384, 10.192, 12.321], [1.316, 8.785, 7.927], [4.153, 4.334, 8.381], [2.821, 2.258, 13.018], [5.995, 3.208, 6.372], [0.04, 7.7, 5.917], [4.352, 5.691, 7.522], [0.95, 5.712, 10.692], [8.637, 9.385, 11.013], [7.597, 3.036, 6.267], [9.241, 5.176, 6.028], [3.08, 10.124, 9.546], [10.434, 0.239, 13.334], [7.077, 6.496, 11.432], [9.753, 3.099, 7.738], [6.753, 9.706, 12.769], [5.626, 4.54, 5.508], [3.855, 8.33, 7.822], [4.02, 8.399, 6.192], [4.667, 7.1, 5.456], [5.421, 1.825, 5.768], [1.115, 1.322, 7.948], [5.718, 10.396, 10.435], [2.792, 3.655, 7.783], [5.012, 0.698, 8.118], [2.661, 8.774, 8.844], [3.067, 4.83, 5.388], [4.962, 4.424, 12.487], [8.626, 5.834, 9.083], [5.863, 1.392, 20.519], [5.881, 4.13, 20.357], [2.398, 3.084, 24.12], [9.21, 9.357, 19.805], [4.143, 10.49, 19.931], [6.048, 9.354, 20.04], [7.648, 9.481, 23.694], [2.396, 6.895, 22.598], [0.648, 9.482, 23.696], [0.648, 4.231, 23.696], [7.648, 8.008, 22.306], [7.271, 8.517, 15.206], [0.647, 10.733, 22.111], [9.343, 1.391, 20.427], [0.648, 2.76, 22.306], [5.899, 8.336, 24.12], [0.648, 5.483, 22.113], [5.8, 7.768, 18.808], [9.396, 10.775, 24.067], [4.172, 6.546, 18.451], [2.415, 6.634, 20.405], [6.454, 4.265, 14.125], [9.397, 3.084, 24.119], [0.572, 1.271, 18.532], [4.148, 9.481, 23.697], [7.647, 2.759, 22.305], [5.884, 2.708, 18.945], [5.897, 6.895, 22.598], [7.65, 6.714, 18.616], [0.616, 3.789, 18.413], [4.202, 3.778, 18.432], [6.951, 8.834, 17.379], [2.397, 8.335, 24.122], [9.463, 6.642, 20.429], [5.896, 1.646, 22.595], [9.397, 8.334, 24.121], [3.751, 9.705, 15.624], [7.413, 1.276, 18.46], [4.145, 5.481, 22.114], [0.648, 10.435, 19.968], [7.647, 10.732, 22.11], [2.447, 7.874, 18.713], [4.146, 10.731, 22.112], [2.394, 4.088, 20.164], [2.395, 10.776, 24.07], [2.397, 1.646, 22.596], [0.648, 8.009, 22.307], [9.398, 1.646, 22.594], [5.897, 3.085, 24.12], [5.897, 5.527, 24.072], [4.399, 1.247, 18.366], [9.406, 4.119, 20.226], [7.647, 4.231, 23.696], [4.148, 2.759, 22.307], [0.723, 9.07, 18.342], [4.147, 8.008, 22.31], [7.645, 5.482, 22.113], [2.394, 5.526, 24.073], [7.664, 5.242, 20.014], [9.398, 6.896, 22.597], [7.635, 10.611, 20.047], [0.697, 6.545, 18.435], [7.595, 3.813, 18.51], [2.409, 2.626, 18.504], [4.098, 5.19, 19.987], [9.397, 5.524, 24.069], [2.458, 1.329, 20.297], [9.415, 2.697, 18.73], [5.898, 10.777, 24.069], [0.685, 5.184, 19.974], [9.556, 7.72, 18.642], [4.148, 4.231, 23.697], [2.463, 8.023, 16.394], [8.542, 1.53, 16.135], [6.165, 4.554, 12.989], [10.299, 1.516, 14.244], [1.522, 3.362, 14.56], [5.868, 10.706, 16.31], [8.834, 10.83, 16.447], [2.225, 2.306, 16.578], [9.27, 2.541, 16.586], [0.864, 10.719, 16.399], [7.136, 4.941, 12.102], [8.53, 3.014, 13.492], [7.744, 8.435, 16.345], [2.392, 9.316, 20.184], [1.299, 10.018, 13.84], [3.106, 8.638, 15.496], [7.533, 1.802, 15.355], [5.853, 6.632, 20.477], [4.158, 9.043, 18.44], [8.93, 8.039, 16.653]]}, "run_times": ["melt and quench of 2 cells with the learned potential PET-MAD, 64 runs (164 atoms): 3,120 to 6,365 s each on 4 vCPUs (AMD EPYC, Intel Xeon).", "r²SCAN relaxation, 126 runs (164 atoms): 110 to 1,113 s each on 16 vCPUs (AMD EPYC, Intel Xeon).", "HSE06 single point, 4 runs (164 atoms): 417 to 576 s each on 16 vCPUs (AMD EPYC)."]}